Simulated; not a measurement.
{"formula": "GeVO4", "space_group": "Cmmm", "property": "magnetic ground state among collinear orders", "method": {"name": "r²SCAN+U (U = 1 eV on V)", "program": "dft", "known_error": "On oxides and halides with a U in our tests, it told rightly whether a magnet has a net moment or is an antiferromagnet in 158 of 184, missed measured ordered moments by 0.3 μB on average, and gave an order to 10 of 11 that really have none."}, "notes": ["The moments are spins alone, and a site's is that within a sphere whose radius is about 0.4 of its atom's shortest bond.", "A U can give moments to a compound with one d electron that really has none, as it does the metal SrVO₃, and VO₂, whose ions really pair."], "caution": "Some of these results are doubtful; see the notes after them.", "values": {"magnetic_order": "antiferromagnetic", "kind_of_order_is_decided_in_this_method": true, "net_moment_μB_per_formula_unit": 0.0, "site_moments_μB": {"V": [0.79, -0.79]}, "list_of_orders": [{"order": "the ground state's order (spins opposed in all of the V–V pairs at 2.93 Å, all at 4.43 Å and none at 6.25 Å)", "energy_meV_per_magnetic_atom": -9.5}, {"order": "spins opposed in all of the V–V pairs at 2.93 Å, 3/4 at 4.43 Å and half at 6.25 Å", "energy_meV_per_magnetic_atom": -9.4}, {"order": "spins opposed in all of the V–V pairs at 2.93 Å, half at 4.43 Å and none at 6.25 Å", "energy_meV_per_magnetic_atom": -9.4}, {"order": "spins opposed in all of the V–V pairs at 2.93 Å, half at 4.43 Å and all at 6.25 Å", "energy_meV_per_magnetic_atom": -9.3}, {"order": "parallel spins", "energy_meV_per_magnetic_atom": 0}]}, "structure": {"cell": {"a": 6.27, "b": 6.276, "c": 2.913}, "sites": [["Ge", "2a", 0, 0, 0], ["V", "2c", 0.5, 0, 0.5], ["O", "4g", 0.2986, 0, 0], ["O", "4j", 0, 0.1958, 0.5]], "relaxed_in": "r²SCAN+U (U = 1 eV on V)", "starting_structure": "a calculated one from the Open Quantum Materials Database"}, "ground_state": {"method": "r²SCAN+U", "program": "dft", "energy_above_hull_meV_per_atom": 4}, "notes_on_the_results": {"notes": ["By their coarse meshes of k-points, the list's energies can be several meV off.", "Spins are opposed in all of the V–V pairs at 2.91 Å.", "This is the lowest state found from 12 collinear starts. The list's distances and energies, per V, are from rougher runs with fewer k-points, on the structure relaxed from parallel spins. With the two compared states relaxed and with the full k-points, this state lies 12.2 meV per V below parallel spins. The list leaves out further states, from −9.1 up.", "The electrons with a U may settle in several states, and this is the lowest that a search found in this cell."]}}